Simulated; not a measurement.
{"formula": "La2Zn2O5", "space_group": "Pnma", "property": "point defect", "of": {"defect": "La on Zn's site", "site": ["Zn", "4c", 0.0439, 0.25, 0.9487]}, "method": {"name": "r²SCAN supercell at one k-point, searched from several starting structures in PBEsol, corrected for its size, and set against HSE06's band edges", "program": "VASP 6.6.1, with our DFT code for the band edges and the permittivity, and pydefect 0.10.1 for the correction"}, "notes": ["The remaining notes are on the crystal's structure and ground state.", "The gap of an oxide of Zn, Cd, In or tetravalent Sn in r²SCAN is often half the real one."], "caution": "Some of these results are doubtful; see the notes after them.", "values": {"host_band_gap_eV": 3.4, "stable_charges": null, "transition_levels": [{"charges": "+1/0", "above_valence_band_eV": null, "below_conduction_band_eV": null}, {"charges": "0/-1", "above_valence_band_eV": null, "below_conduction_band_eV": null}], "formation_energy_with_fermi_level_at_valence_band_top_eV": {"+1": 0.19, "0": null, "-1": 6.38}, "formation_energy_with_fermi_level_in_mid_gap_eV": 1.89, "growth_for_these_energies": {"favours_the_defect": "most", "chemical_potentials_from_elements_at_0_K_eV": {"La": -4.3, "Zn": 0.0}, "in_equilibrium_with": ["the phases into which the crystal would decompose, in its place", "elemental Zn", "solid La₂O₃ from the Materials Project", "solid ZnO from the Materials Project"]}, "opposite_growth": {"chemical_potentials_from_elements_at_0_K_eV": {"La": -7.56, "Zn": -2.17}, "in_equilibrium_with": ["the phases into which the crystal would decompose, in its place", "O₂ gas at 1000 K and 1 bar", "solid La₂O₃ from the Materials Project", "solid ZnO from the Materials Project"], "adds_to_formation_energy_eV": 1.09}, "unpaired_electrons": {"+1": 0, "0": 1, "-1": 0}}, "structure": {"cell": {"a": 5.545, "b": 15.868, "c": 5.682}, "sites": [["La", "8d", 0.0288, 0.1133, 0.4882], ["Zn", "4a", 0, 0, 0], ["Zn", "4c", 0.0439, 0.25, 0.9487], ["O", "4c", 0.399, 0.25, 0.8775], ["O", "8d", 0.0353, 0.6415, 0.9189], ["O", "8d", 0.2143, 0.5174, 0.2878]], "relaxed_in": "r²SCAN", "starting_structure": "a calculated one from the Alexandria database"}, "ground_state": {"method": "r²SCAN", "program": "our DFT code", "energy_above_hull_meV_per_atom": 52, "magnetic_order": "none"}, "notes_on_the_results": {"notes": ["Charges from +1 to −1 were calculated, in a supercell of 144 atoms whose images lie 11.4 Å apart. There, at one mean-value k-point, away from Γ, VASP relaxed 13 defect structures with PBEsol, and then, with r²SCAN, the best at each charge that the defect held. A relaxation stops, often at its first step in the second functional, once it is predicted to gain under 4 meV more in the first or 8 meV in the second, and that gain is counted. One that runs out of steps may have up to 50 meV left. The size correction (after Kumagai and Oba) uses a static permittivity of 23 to 27 by axis. Of two sites it is on the one that is lowest at a charge of +1, by 0.09 eV in PBEsol. Its other charges were started only there, and on another site its levels may differ.", "Aligned by the mean electrostatic potential, HSE06's valence-band top lies 0.85 eV below r²SCAN's, and its conduction-band bottom 0.28 eV above r²SCAN's, whose gap is 2.26 eV with the supercell's settings. Unless it is said below, a deep level stays put while those edges move, so its depth changes by that edge's shift.", "The charges' crossing (+1/−1) lies 3.09 eV above the valence-band top.", "At a charge of +1, it has 4 O at 2.21 to 2.47 Å, where Zn had 4 O at 1.93 to 2.02 Å, and lies 0.6 Å off the site. At a charge of −1, it has 4 O at 2.22 to 2.60 Å, where Zn had 4 O at 1.93 to 2.02 Å, and lies 0.7 Å off the site. At a charge of 0 the defect has the localised electron. 28% of its orbital is on one Zn, with 36% in all on four O nearby. The Zn's 4 bonds to O, of 1.93 to 2.06 Å, lengthen by between 0.01 and 0.92 Å. The Zn moves 0.22 Å relative to those neighbours.", "These energies put the crystal 52 meV per atom above its competing phases of other formulas, so it is taken as level with them, which narrows the chemical potentials' range or fixes them.", "The following capture's numbers are only for information, and aren't settled, since the energy of one of its two charges isn't. At a charge of 0 the defect can capture a hole from the valence-band top, which frees 2.80 eV. The atoms then move, by 9.1 amu^½ Å in mass-weighted distance, and give 1.56 eV to phonons, so the emission peaks at 1.24 eV. Of that relaxation, 0.27 eV is the correction for the cell's size, mostly for the ions' polarisation beyond it. The motion and its forces are only those within the cell. By the forces that set off that motion, the phonons' mean energy is 42 meV, and so the Huang–Rhys factor is 37. That makes the band 0.60 eV wide at half its height in the cold, and 0.73 eV at 300 K. The two states' parabolas cross 0.25 eV up, which is the classical barrier to capture without light. Any error in HSE06's gap passes into these energies.", "Where La has a partly filled d or f shell, its levels are less sure, since r²SCAN misplaces such a shell. At a charge of −1 the extra electrons spread widely from each of the search's usual starting structures that settled in PBEsol, whose conduction band lies too low. So four distorted starting structures were relaxed again at a k-point where that band lies 0.60 eV higher. The lowest structure that kept those electrons localised was relaxed in r²SCAN at the usual k-point, and kept them there too.", "At a charge of 0 the electron is loosely trapped. In our tests such ones came out up to 1.1 eV deeper than in HSE06, so that charge's energy and levels aren't settled.", "These numbers aren't settled, and are only for information. The charges that came out stable are +1, 0 and −1. With the Fermi level at the valence-band top, the formation energy came out at 2.99 eV at a charge of 0. A localised carrier's energy is from an orbital of the distorted cell without it, and moves with its band edge from r²SCAN to HSE06. Counted from the valence-band top, the runs put the level (+1/0) at 2.80 eV and the level (0/−1) at 3.39 eV.", "O₂ is taken as no richer than at 1000 K and 1 bar, and all else is at 0 K. No growth is in equilibrium with so unstable a crystal. Its own atoms' chemical potentials are on average 0.05 eV higher than those that are used, and one element's may be many times that, which would shift the formation energies, but not the levels.", "Only the nearest neighbours are listed, so longer bonds may be left out. HSE06 often makes so wide a gap too narrow, by a few tenths of an eV or, in the widest, by over 2 eV, so levels may lie further from one edge or both than is given, and one just inside the true gap may be missed. The edges' error also passes into the formation energies of charged states, and of those with a shallow or localised carrier."], "on_the_method": {"known_error": "This sort of defect wasn't checked systematically, but donors' levels deeper than 0.1 eV were 0.4 eV from measured ones on average, and anion vacancies' 0.6 eV; formation energies were 0.5 eV off for Schottky and Frenkel pairs, nearly all in halides, and a like calculation of neutral oxygen vacancies was 0.8 eV off."}}, "run_times": {"this_property": ["Our DFT code, r²SCAN single point (36 atoms, 18 k-points): 64 s on 4 vCPUs (AMD EPYC 7R43).", "Our DFT code, HSE06 single point (36 atoms, 18 k-points): 6.5 min on 16 vCPUs (AMD EPYC).", "Our DFT code, r²SCAN single point with band energies (36 atoms, 36 k-points, bands at 4 k-points): 33 s on 4 vCPUs (Intel Xeon 6975P-C).", "Our DFT code, r²SCAN DFPT Γ-point phonons, permittivity and Born charges with their ground state (36 atoms, 32 k-points, further k-points of its own for the field's response): 10 s on one H100 GPU.", "pydefect, finite-size charge corrections, 21 runs: 2 to 15 s each on 4 vCPUs, summing to 97 s.", "Its runs, timed or not, include those on the perfect crystal, and any on an element, but not those behind its hull of competing phases."]}}